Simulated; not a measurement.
{"film": "amorphous Hf₂Si₂O₅N₂", "guest": "Rh", "charge": "+1", "method": "Plane-wave PAW DFT in our DFT code, at Γ, in fixed periodic cells with one added atom of the guest. Many starts were proposed by a learned potential, and r²SCAN found every structure here, with a cutoff of 330 eV, coarse grids and a held total spin. Energies are single points at those structures, with a free spin and the program's search for lower electronic states, in r²SCAN, r²SCAN+rVV10 and PBEsol at 570 eV, and in HSE06 and DD-PBE0 at 510 eV. (The cutoffs are smooth, and the program's warnings quote their upper ends, 10% higher.) Another method may prefer another site, spin or path than r²SCAN's. DD-PBE0 is PBE0 with 1/ε∞ of exact exchange, here 0.27. A full shell with a wide gap was tested for a magnetic state only in r²SCAN. There is no spin–orbit coupling, and no thermal or zero-point term. A cell's highest filled and lowest empty Kohn–Sham levels are given where they lie at the guest, shifted for its images, which can put them outside the gap.", "cells": "The film is modelled by 6 periodic cells, with no surface, which were chosen from 12 for a low energy, a wide gap and few dangling bonds. First the learned potential PET-MAD-S 1.6 quenched them from the melt at a median rate of about 70 K/ps, with springs to keep hot anions from pairing. r²SCAN, in an earlier build of our DFT code, then aged each by keeping whichever of over 100 local disturbances lowered it, and r²SCAN+rVV10 relaxed it to zero stress. This record uses 2 of them.", "check_against_measurements": "This film and charge haven't been checked. In the method's main check, which it missed, singly charged ions' barriers in SiO₂ and As₂Se₃ were about a quarter too low. Six looser comparisons were from 56% too low to 31% too high, and four disputed or doubtful measurements were missed by factors of 2 to 9.", "known_errors": "Cells' barriers scatter by a median 21% of their mean. A missed chain leaves a barrier too high, and a missed site too low. Searched twice as hard from another seed, 11 barriers under 2.8 eV moved by a mean of 7% (37% at worst). Higher ones are usually too high: 11 moved by a mean of 12% (39% at worst), mostly downwards. The RPA, at r²SCAN's structures, differed from 113 full shells' barriers by a mean of 4%, and VASP's r²SCAN from 14 barriers by 1%. In cells four times as large, 9 barriers at charge +1 moved by a mean of 1.4%, and 3 other saddles weren't found again. Real films have rarer and deeper traps, and other defects, than a few small cells do.", "film_alone": {"atoms_in_a_cell": {"Hf": 20, "N": 20, "O": 50, "Si": 20}, "density_g_per_cm3": 6.31, "r²SCAN_permittivity_at_Γ_as_a_median_of_three_cells": {"static": 11.9, "optical": 3.76}, "gap_at_Γ_eV": {"r²SCAN": 3.48, "r²SCAN+rVV10": 3.44, "PBEsol": 3.03, "HSE06": 4.38, "DD-PBE0": 5.3}}, "definitions": "A cell's barrier is the highest top on the lowest chain of hops found that takes the guest from its lowest site to a site at least 10 Å away, and counts from the lowest site. The search, in r²SCAN, pulled the guest from the low sites in many directions, ran elastic bands between some of them, converged the saddles that mattered, and relaxed to both sides of each. The other methods were run only at the first site and r²SCAN's one or two highest tops, so they can miss their own highest. It's that atom's own barrier, with no field and no other defect. The charge is the whole cell's, and the barrier has no correction for its images. The film's strain energy is that of its atoms as they stand, with the guest taken away, over the untouched film. Its lasting change compares the last site with the first, each emptied and relaxed. Two of the film's atoms count as bonded up to 0.33 Å over their covalent radii's sum, unless both are Si, Ge, B or P and they share two or more N, O or C neighbours. A bond is listed as broken or made only if their distance also changes by over 0.5 Å, and a metal's contacts with metals, Si or Ge aren't listed.", "mean_barrier_eV": {"r²SCAN": 2.03, "r²SCAN+rVV10": 2.03, "PBEsol": 2.02, "HSE06": 2.04, "DD-PBE0": 2.04}, "methods_spread_percent_of_r²SCAN's": 1, "methods_agree_on_the_cells'_order": true, "rates": {"about": "log₁₀ of the rate a second of such a move, from each method's mean barrier, with an assumed prefactor of 10¹³ a second, no field, and the film and the charge unchanged. An error of 0.2 eV is 1.5 powers of ten at 400 °C.", "100 °C": {"r²SCAN": -14.4, "r²SCAN+rVV10": -14.4, "PBEsol": -14.3, "HSE06": -14.6, "DD-PBE0": -14.6, "r²SCAN's_slowest_and_fastest_cells": [-15.5, -13.4]}, "400 °C": {"r²SCAN": -2.2, "r²SCAN+rVV10": -2.2, "PBEsol": -2.1, "HSE06": -2.3, "DD-PBE0": -2.3, "r²SCAN's_slowest_and_fastest_cells": [-2.8, -1.6]}}, "by_cell": {"cell 1": {"search": "5 paths that a learned potential proposed, 394 pulls and 20 bands met 154 sites and 40 converged saddles, in 11,994 force calls, of which the last 4,029 gained little or nothing.", "barrier_eV": {"r²SCAN": 2.11, "r²SCAN+rVV10": 2.13, "PBEsol": 2.27, "HSE06": 2.14, "DD-PBE0": 2.17}, "r²SCAN": {"lowest_site": {"film's_bonds_changed": {"broken": {"Hf–N": 1, "Hf–O": 1}, "made": {"Hf–N": 1, "Hf–O": 1}}, "neighbours_Å": "O 2.03, N 2.08, O 2.09, O 2.13, Hf 2.58", "guest's_Bader_charge_e": 0.5, "cell's_moment_μB": 0, "highest_filled_level": {"over_the_film's_valence_edge_eV": 0.49, "share_on_the_guest": 0.68}, "lowest_empty_level": {"over_the_film's_valence_edge_eV": 2.99, "share_on_the_guest": 0.45}, "film's_strain_energy_eV": 1.65, "atoms_within_3.6_Å_of_the_guest_xyz": "O -1.89 -0.38 0.64; N -0.66 -0.46 -1.91; O 1.69 1.16 -0.42; O 0.76 0.63 1.88; Hf 0.28 2.53 0.40; Hf 2.67 -0.13 0.97; Si -2.69 1.04 0.88; O 0.65 -2.95 0.07; O -0.70 2.73 -1.27; Hf -0.26 -2.60 -1.69; O -1.65 2.20 1.49; O -2.04 -2.41 -0.78; Hf -2.90 -0.62 -1.46; Si 0.26 -0.06 3.32; O 3.03 -1.27 -0.57; Si 0.23 -0.35 -3.41; N 2.23 -1.99 1.86; O -0.16 -1.58 3.22"}, "highest_top": {"distance_from_the_lowest_site_Å": 7.9, "film's_bonds_changed_since_then": {"broken": {"Hf–N": 1, "Hf–O": 1}, "made": {"Hf–N": 1, "Hf–O": 1}}, "neighbours_Å": "O 2.04, O 2.05, O 2.49", "guest's_Bader_charge_e": 0.5, "cell's_moment_μB": 0.0, "highest_filled_level": {"over_the_film's_valence_edge_eV": 0.19, "share_on_the_guest": 0.63}, "lowest_empty_level": {"over_the_film's_valence_edge_eV": 1.62, "share_on_the_guest": 0.66}, "film's_strain_energy_eV": 0.8, "atoms_within_3.6_Å_of_the_guest_xyz": "O -0.13 1.16 1.67; O 1.48 -1.07 0.92; O -0.73 2.25 -0.78; Hf 2.50 -0.71 -1.03; N 0.91 -1.80 -2.02; Hf 2.08 0.81 1.79; O -1.01 0.16 -2.72; Hf -1.23 -0.29 2.76; N 1.49 0.79 -2.54; Si 0.51 -0.51 -3.04; O -1.12 -2.15 2.07; Hf -0.35 3.05 0.95; N 3.10 0.99 0.00; O -2.75 0.36 1.80; O -2.05 -1.95 -1.82; Si -2.48 -0.55 -2.44; O -3.32 0.33 -1.34"}, "hops": [{"top_eV": 2.05, "neighbours_at_the_top_Å": "N 1.96, O 2.02, O 2.03", "next_site_eV": 1.1, "neighbours_there_Å": "O 2.02, O 2.06, N 2.10, O 2.10, Hf 2.77", "guest_moves_Å": 2.2, "film's_largest_move_Å": 1.8, "lesser_sites_passed": 1}, {"top_eV": 1.99, "neighbours_at_the_top_Å": "O 2.03, O 2.03, O 2.13, N 2.53, N 2.58", "next_site_eV": 0.78, "neighbours_there_Å": "O 2.07, O 2.10, N 2.23, N 2.24", "guest_moves_Å": 2.7, "film's_largest_move_Å": 0.4, "lesser_sites_passed": 2}, {"top_eV": 1.59, "neighbours_at_the_top_Å": "O 2.07, O 2.10, N 2.17, N 2.26", "next_site_eV": 0.07, "neighbours_there_Å": "N 2.10, O 2.12, O 2.12, N 2.22", "guest_moves_Å": 0.0, "film's_largest_move_Å": 1.4, "lesser_sites_passed": 1}, {"top_eV": 1.86, "top_is": "the highest point of a pull or a band, as no saddle converged", "neighbours_at_the_top_Å": "O 2.06, N 2.13, O 2.27, O 2.42", "next_site_eV": 1.14, "neighbours_there_Å": "O 2.05, N 2.10, O 2.26, O 2.33", "guest_moves_Å": 3.1, "film's_largest_move_Å": 1.3, "lesser_sites_passed": 3}, {"top_eV": 2.11, "neighbours_at_the_top_Å": "O 2.04, O 2.05, O 2.49", "next_site_eV": 0.15, "neighbours_there_Å": "N 1.97, O 2.08, N 2.10, O 2.23, Hf 2.63", "guest_moves_Å": 3.7, "film's_largest_move_Å": 0.2, "lesser_sites_passed": 3}, {"top_eV": 0.78, "neighbours_at_the_top_Å": "N 1.99, O 2.08, N 2.18, Hf 2.61", "next_site_eV": 0.41, "neighbours_there_Å": "N 2.05, N 2.14, O 2.26, N 2.34, O 2.59, Hf 2.65, Hf 2.75", "guest_moves_Å": 1.4, "film's_largest_move_Å": 0.9}], "film's_bonds_changed_at_the_end": {"broken": {"Hf–O": 3, "Hf–N": 1}, "made": {"Hf–N": 2, "Hf–O": 2}}, "lasting_change_in_the_film_eV": -0.45}}, "cell 2": {"search": "13 paths that a learned potential proposed, 399 pulls and 28 bands met 165 sites and 65 converged saddles, in 16,139 force calls, of which the last 3,857 gained little or nothing.", "barrier_eV": {"r²SCAN": 1.95, "r²SCAN+rVV10": 1.93, "PBEsol": 1.77, "HSE06": 1.93, "DD-PBE0": 1.92}, "r²SCAN": {"lowest_site": {"film's_bonds_changed": {"broken": {"Hf–N": 2, "Hf–O": 2}, "made": {"Hf–O": 3, "Hf–N": 1}}, "neighbours_Å": "N 2.08, O 2.12, N 2.15, O 2.23, O 2.52, Hf 2.67", "guest's_Bader_charge_e": 0.41, "cell's_moment_μB": 0, "highest_filled_level": {"over_the_film's_valence_edge_eV": 0.52, "share_on_the_guest": 0.59}, "lowest_empty_level": {"over_the_film's_valence_edge_eV": 2.21, "share_on_the_guest": 0.46}, "film's_strain_energy_eV": 1.92, "atoms_within_3.6_Å_of_the_guest_xyz": "N 1.66 -0.28 -1.23; O -1.90 0.00 0.94; N 0.36 2.12 0.06; O -0.52 -2.12 0.45; O -1.36 -0.37 -2.09; Hf -0.54 -0.65 2.53; Hf 1.84 1.63 -1.46; Si 0.60 2.26 1.78; Hf -2.25 1.91 0.62; Hf -1.58 -2.28 -1.44; N -0.97 1.97 2.40; O 1.85 1.47 2.52; O 0.34 2.41 -2.60; O 0.20 -2.93 -2.00; Si 0.19 -3.35 1.30"}, "highest_top": {"distance_from_the_lowest_site_Å": 10.2, "film's_bonds_changed_since_then": {"broken": {"Hf–O": 3, "Hf–N": 1}, "made": {"Hf–N": 2, "Hf–O": 2}}, "neighbours_Å": "N 2.04, N 2.08, O 2.20, O 2.43, Hf 2.56, Hf 2.67, O 2.67", "guest's_Bader_charge_e": 0.33, "cell's_moment_μB": 0.0, "highest_filled_level": {"over_the_film's_valence_edge_eV": 1.01, "share_on_the_guest": 0.68}, "lowest_empty_level": {"over_the_film's_valence_edge_eV": 2.18, "share_on_the_guest": 0.51}, "film's_strain_energy_eV": 1.55, "atoms_within_3.6_Å_of_the_guest_xyz": "N 2.04 -0.04 -0.16; N 0.27 1.38 -1.54; O -1.77 -1.19 -0.52; O 0.71 0.41 2.29; Hf -1.12 -0.26 -2.28; Si 1.91 1.49 -0.99; Hf 1.76 -1.19 1.61; O -0.14 -2.30 1.36; Si -1.70 -1.93 0.93; O -0.24 2.91 1.20; Si 0.11 1.91 2.52; O -2.79 1.52 0.92; Hf -1.26 2.89 -1.20; O 0.41 -1.24 -3.13; O -2.37 1.34 -2.06; N -2.35 -1.11 2.28; O 2.18 2.78 -0.08; Si 3.25 -0.53 -1.32"}, "hops": [{"top_eV": 1.41, "neighbours_at_the_top_Å": "N 2.07, N 2.08, O 2.23, Hf 2.83, Hf 2.94", "next_site_eV": 0.46, "neighbours_there_Å": "N 2.01, N 2.05, N 2.33, O 2.42, Hf 2.51", "guest_moves_Å": 2.1, "film's_largest_move_Å": 1.1, "lesser_sites_passed": 2}, {"top_eV": 1.7, "neighbours_at_the_top_Å": "N 1.97, N 2.15, N 2.56, O 2.58, Hf 2.73, Hf 2.84", "next_site_eV": 0.42, "neighbours_there_Å": "O 2.08, N 2.11, N 2.12, N 2.24, Si 2.48, Hf 2.65", "guest_moves_Å": 2.9, "film's_largest_move_Å": 1.1, "lesser_sites_passed": 7}, {"top_eV": 1.49, "neighbours_at_the_top_Å": "N 2.05, O 2.17, O 2.48, O 2.59", "next_site_eV": 0.41, "neighbours_there_Å": "O 2.07, O 2.19, N 2.20, O 2.22", "guest_moves_Å": 4.5, "film's_largest_move_Å": 0.6, "lesser_sites_passed": 6}, {"top_eV": 1.63, "neighbours_at_the_top_Å": "O 2.00, O 2.16, N 2.29, O 2.57, O 2.63", "next_site_eV": 0.76, "neighbours_there_Å": "O 2.04, O 2.07, O 2.13, O 2.15", "guest_moves_Å": 1.9, "film's_largest_move_Å": 0.4, "lesser_sites_passed": 1}, {"top_eV": 1.69, "neighbours_at_the_top_Å": "O 2.08, O 2.08, O 2.17, N 2.47, O 2.52, Hf 2.63, O 2.64", "next_site_eV": 0.59, "neighbours_there_Å": "O 2.04, N 2.10, O 2.12, O 2.14, Hf 2.69", "guest_moves_Å": 1.4, "film's_largest_move_Å": 0.7, "lesser_sites_passed": 1}, {"top_eV": 1.95, "neighbours_at_the_top_Å": "N 2.04, N 2.08, O 2.20, O 2.43, Hf 2.56, Hf 2.67, O 2.67", "next_site_eV": 1.3, "neighbours_there_Å": "N 2.08, O 2.12, N 2.13, Si 2.45, O 2.48", "guest_moves_Å": 3.2, "film's_largest_move_Å": 0.6, "lesser_sites_passed": 2}], "film's_bonds_changed_at_the_end": {"broken": {"Hf–N": 2, "Hf–O": 4}, "made": {"Hf–N": 2, "Hf–O": 4}}, "lasting_change_in_the_film_eV": -0.62}}}, "run_times": ["further relaxations at one charge, in r²SCAN at the searches' cutoff, in our DFT code, 2 runs (111 atoms): 92 to 99 s each on one H100.", "a stretch of the search for hops, in r²SCAN at the searches' cutoff, in our DFT code, 6 runs (111 atoms): 517 to 858 s each on one H100.", "searches for saddles and their ends with a learned potential, and not DFT, 4 runs (111 atoms): 325 to 518 s each on one shared H100.", "saddles from proposed paths, in r²SCAN at the searches' cutoff, in our DFT code, 2 runs (111 atoms): 183 to 412 s each on one H100.", "bands that could complete a lower chain, in r²SCAN at the searches' cutoff, in our DFT code, 3 runs (111 atoms): 54 to 68 s each on one H100.", "single points in r²SCAN, with the search for lower states, in our DFT code, 8 runs (110 to 111 atoms): 110 to 1,797 s each on 8 vCPUs (AMD EPYC 9755).", "single points in r²SCAN, then r²SCAN+rVV10, then PBEsol, with the search for lower states, in our DFT code, 5 runs (111 atoms): 408 to 2,448 s each on 8 vCPUs (AMD EPYC 9755, Intel Xeon Platinum 8488C).", "single points in HSE06, then DD-PBE0, with the search for lower states, in our DFT code, 5 runs (111 atoms): 41 to 114 s each on one H100.", "relaxations of the film with the guest taken out, in r²SCAN at the searches' cutoff, in our DFT code, 2 runs (110 atoms): 281 to 497 s each on 4 vCPUs (AMD EPYC 9755, AMD EPYC 9845)."]}